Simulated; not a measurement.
{"formula": "Sc6CrS8", "space_group": "I4/mmm", "property": "band gap", "method": {"name": "HSE06, without phonons or spin–orbit coupling", "program": "dft", "known_error": "In our tests HSE06 left no gap in two magnets that are measured to have one of about 1 eV or more."}, "notes": ["The calculation keeps the crystal's symmetry, so it could miss a gap that needs orbitals or charges to order, or atoms to pair.", "The remaining notes are on the crystal's structure and ground state.", "Without a U, r²SCAN can turn an insulating sulfide or selenide with moments into a metal, as r²SCAN did GaV₄S₈ in our tests, though most such metals had no gap in HSE06 either.", "r²SCAN can give a metal moments that are too large, or that the real one lacks, and can choose the wrong order.", "r²SCAN puts the magnetic metals Cr, Fe and Co too low in energy beside many of their compounds, so this crystal's energy above the hull may be too high."], "values": {"band_gap_eV": 0.0}, "structure": {"cell": {"a": 7.304, "c": 10.435}, "sites": [["Sc", "4c", 0, 0.5, 0], ["Sc", "8f", 0.25, 0.25, 0.25], ["Cr", "2a", 0, 0, 0], ["S", "4d", 0, 0.5, 0.25], ["S", "4e", 0, 0, 0.2592], ["S", "8h", 0.2401, 0.2401, 0]], "relaxed_in": "r²SCAN", "starting_structure": "a calculated one from the Alexandria database"}, "ground_state": {"method": "r²SCAN", "program": "dft", "energy_above_hull_meV_per_atom": 68, "band_gap_eV": 0.0, "magnetic_order": "ferromagnetic", "kind_of_order_is_decided_in_this_method": false}, "notes_on_the_results": {"notes": ["Neither spin has a gap at the Fermi level in HSE06.", "The remaining notes are on the crystal's structure and ground state.", "The crystal's relaxation began in space group Fm-3m with 15 atoms in the primitive cell, and didn't keep that symmetry."]}, "run_times": {"this_property": ["HSE06 single point with band energies (15 atoms, 75 k-points, bands at 9 k-points, spin-polarised): 66 s on 16 vCPUs (AMD EPYC).", "HSE06 single point with band energies (15 atoms, 75 k-points, bands at 9 k-points, spin-polarised): 59 s on 32 vCPUs (Intel Xeon).", "PBEsol+U single point, 2 runs (15 atoms, 2×2×2 k-mesh, spin-polarised): 7 to 9 s each on 4 vCPUs (AMD EPYC).", "PBEsol+U search for the lowest filling of the orbitals (15 atoms, 2×2×2 k-mesh, spin-polarised, light settings): 26 s on 4 vCPUs (AMD EPYC).", "Together these used 52 vCPU-minutes."]}}